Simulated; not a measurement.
{"formula": "Sc2SnN", "space_group": "R-3m", "property": "relaxed structure and formation energy", "method": {"name": "r²SCAN", "program": "dft", "known_error": "On compounds other than oxides and halides in our tests, it missed measured formation enthalpies by 0.06 eV per atom and volumes by 1.6% on average. Its competing phases and elements may have used any of our builds. Put on one zero, their energies agreed within 0.13 meV per atom in nine of ten, but about one magnetic run in fifty ended in another state."}, "notes": ["A learned potential took the relaxation's first steps, and DFT finished it. No distortion of lower symmetry was looked for, except any that an order of spins or orbitals brings, so the crystal may be unstable against one.", "The values with spin–orbit coupling rest on a further run, with no atom moved. All the others leave it out.", "The hull is built from a list of measured and predicted phases of these elements, in the same method. Most of those were relaxed by a learned potential and then loosely by DFT, which in a few left the potential's cell as it was.", "In our tests the cohesive energies of 22 transition metals missed by 0.4 eV per atom on average, and a compound carries its elements' errors in proportion.", "The states at the Fermi level are averaged over about 0.1 eV.", "The formation energy is relative to hcp Sc (ferromagnetic in r²SCAN, unlike the real metal; the moments lower that metal by about 40 meV per Sc atom), grey Sn and N₂ molecules."], "values": {"formation_energy_eV_per_atom": -1.389, "energy_above_hull_meV_per_atom": 48, "cohesive_energy_eV_per_atom": 5.42, "band_gap_eV": 0.0, "states_at_fermi_level_per_eV_per_atom": 0.27, "unenhanced_sommerfeld_coefficient_mJ_per_K2_per_mol_of_atoms": 0.63, "density_g_per_cm3": 5.44, "volume_Å3_per_atom": 16.98, "magnetic_order": "none", "formation_energy_with_spin_orbit_eV_per_atom": -1.389, "band_gap_with_spin_orbit_eV": 0.0, "states_at_fermi_level_with_spin_orbit_per_eV_per_atom": 0.27, "dimensions_of_bonding": 3, "is_polar": false, "nearest_neighbours_Å": {"Sc–N": 2.24, "Sc–Sn": 3.08}, "neighbours": {"Sc": "3 N at 2.24 Å, 9 Sc (3 at 3.03 and 6 at 3.30 Å) and 3 Sn at 3.08 Å", "Sn": "6 Sc at 3.08 Å and 6 Sn at 3.30 Å [cuboctahedron]", "N": "6 Sc at 2.24 Å [NSc₆ octahedron, angles 85 to 95°]"}, "lowest_mixture_of_other_formulas": [{"formula": "ScN", "space_group": "Fm-3m", "share_of_atoms": 0.5, "formation_energy_eV_per_atom": -2.18, "structure_is_from": "the Materials Project"}, {"formula": "ScSn", "space_group": "I4_1/amd", "share_of_atoms": 0.5, "formation_energy_eV_per_atom": -0.695, "structure_is_by_analogy": true}], "energy_above_that_mixture_meV_per_atom": 48}, "structure": {"cell": {"a": 3.299, "c": 21.624}, "sites": [["Sc", "6c", 0, 0, 0.2211], ["Sn", "3a", 0, 0, 0], ["N", "3b", 0, 0, 0.5]], "relaxed_in": "r²SCAN", "before_relaxation": {"source": "a calculated one from the Alexandria database", "space_group": "R-3m", "cell": {"a": 3.31, "c": 21.768}, "sites": [["Sc", "6c", 0, 0, 0.221], ["Sn", "3a", 0, 0, 0], ["N", "3b", 0, 0, 0.5]]}}, "notes_on_the_results": {"notes": ["Through its 3 N, Sc shares edges with 3 Sc, and corners with 9 Sc (Sc–N–Sc 95 to 180°). That count leaves out Sn.", "Another structure of this formula, one from OQMD in space group P6_3/mmc, lies 18 meV per atom below the crystal. That structure has a formation energy of −1.408 eV per atom and 16.9 Å³ per atom, and is listed with 8 atoms in its primitive cell. On its own mesh of k-points, that structure's gap is zero in r²SCAN.", "No lower state came from starting with parallel spins."]}, "run_times": {"relaxation_and_ground_state": ["The learned potential PET-MAD, first guess at the structure, which DFT may not use (4 atoms): 10 s on 4 vCPUs (AMD EPYC).", "r²SCAN single point, 4 runs (4 atoms): from 5 s (578 k-points, light settings) to 7 s (578 k-points, spin-polarised, light settings) on 4 vCPUs (AMD EPYC), summing to 26 s.", "r²SCAN relaxation (4 atoms, 722 k-points, 6 steps): 12 s on 4 vCPUs (AMD EPYC).", "r²SCAN relaxation (4 atoms, 3,200 k-points, 5 steps): 12 s on 16 vCPUs (AMD EPYC).", "r²SCAN single point with band energies (4 atoms, 722 k-points, bands at 319 k-points): 11 s on 4 vCPUs (AMD EPYC).", "r²SCAN single point with density of states (4 atoms, 2,700 k-points): 12 s on 4 vCPUs (AMD EPYC).", "r²SCAN+SOC single point with density of states (4 atoms, 2,700 k-points): 14 s on 16 vCPUs (AMD EPYC).", "Together these used 12 vCPU-minutes."]}}